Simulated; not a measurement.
{"formula": "TlAgMnCl4", "space_group": "P2_1/m", "property": "magnetocrystalline anisotropy and orbital moments", "method": {"name": "r²SCAN with spin–orbit coupling, in the projected form, by second variation", "program": "dft", "known_error": "On insulators with first-row d³ or high-spin d⁵ ions in our tests, it missed the measured anisotropy by up to 0.35 meV per magnetic atom. On eight of those in the DFT code, second variation missed by up to 0.13 meV, which was half of that crystal's measured value, and gave the wrong sign for one with a tiny anisotropy. r²SCAN has no unique form for spins that can tilt. On 60 random magnets with small cells, in the DFT code but with older PAW data and coarser k-meshes, the spin–orbit part in its multicollinear form, which we trust less, differed from the projected form's by a median of 21%, and had the other sign for 6. In the projected form, second variation came within 10% of self-consistent runs for 56 of the 58 of those that had both."}, "notes": ["With so heavy an element, second variation can be a third off a self-consistent result.", "The anisotropy is for 0 K, and includes the dipolar energy. We haven't tested the orbital moments against measurements.", "An element's sites are numbered as they come in the structure.", "The remaining notes are on the crystal's structure and ground state.", "In our tests on five chlorides and bromides, the gap in r²SCAN with a U was up to 1.5 eV too narrow.", "With spin–orbit coupling a gap in r²SCAN+U+rVV10 is usually too narrow, so it needn't be nearer the real one than the gap without.", "r²SCAN+U+rVV10 can choose the wrong magnetic order, or give one to a crystal that really has none."], "structure": {"cell": {"a": 6.274, "b": 6.907, "c": 8.634, "beta": 105.35}, "sites": [["Tl", "2e", 0.2287, 0.25, 0.0488], ["Ag", "2e", 0.1837, 0.25, 0.5316], ["Mn", "2e", 0.7643, 0.25, 0.6717], ["Cl", "2e", 0.5177, 0.25, 0.4149], ["Cl", "2e", 0.6332, 0.25, 0.9017], ["Cl", "4f", 0.0378, -0.0016, 0.7175]], "relaxed_in": "r²SCAN+U+rVV10 (U = 1.7 eV on Mn)", "starting_structure": "a calculated one from the Alexandria database"}, "values": {"anisotropy_constant_MJ_per_m3": 0.024, "anisotropy_energy_meV_per_magnetic_atom": 0.027, "easy_axis": "a", "hard_axis": "[0.36 0 1]", "direction_is_clear_of_the_known_error": false, "orbital_moments_μB": {"spins along a": {"Mn": 0.005}, "spins along b": {"Mn": 0.006}}}, "ground_state": {"method": "r²SCAN+U+rVV10", "program": "dft", "energy_above_hull_meV_per_atom": 79, "magnetic_order": "antiferromagnetic"}, "notes_on_the_results": {"notes": ["In the calculated order, spins are opposed in all of the Mn–Mn pairs at 5.15 Å and in all at 5.84 Å. The real crystal's pattern can be another.", "Spin–orbit coupling is added to the collinear state by second variation. In r²SCAN the spin moments within atomic spheres are Mn ±4.25, Cl1 ±0.04, Cl2 ±0.05, Cl3 ±0.05 μB. This calculation leaves out the U, so its moments and gap differ from the ground state's. Without spin–orbit coupling, and on a rough k-mesh, the gap is about 3.6 eV.", "The easiest direction comes out as a. Spins along b cost 0.0270 meV per magnetic atom more, and along [0.36 0 1], the hardest, 0.0635. The barrier between the first two is K = 0.0240 MJ/m³. K is less than semilocal functionals usually miss by in an insulator, so which direction is easier isn't settled.", "In meV per magnetic atom, the energy along b less that along a is made of +0.0155 from spin–orbit coupling in second variation and +0.0115 from the dipolar fields between the atoms (without a sample's shape). Half the change in each element's spin–orbit energy is Tl +0.0186, Ag +0.0168, Mn +0.0022, Cl −0.0208. That splits what two elements cause together equally between them, and would add up to the first part if second order were exact.", "Orbital moments are means over a site's atoms, projected on orthogonalised (Löwdin) atomic orbitals, in second variation, and positive where parallel to the atom's spin.", "The dipolar part is summed over the spin density of the run without spin–orbit coupling. It leaves out each atom's field on itself, taking an atom to be all the points that lie nearest to it. With touching spheres as the atoms, it would be +0.0076 meV per magnetic atom, in place of +0.0115.", "In its projected form, r²SCAN sees the spin density only along the direction that is being tested, so a tilt of the spins away from that direction has no exchange field.", "The finest k-mesh has 192 points, with a smearing of 0.05 eV. The directions are compared by their free energies at that smearing. The PAW data and the cutoff, of 528 eV, are the defaults of the DFT code."]}, "run_times": {"this_property": ["r²SCAN single point (14 atoms, 24 k-points, spin-polarised): 30 s on 4 vCPUs (Intel Xeon).", "NumPy and SciPy, dipolar sum over the spin density: 20 s on 4 vCPUs (Intel Xeon).", "r²SCAN single point with force-theorem magnetic anisotropy, continued from the converged state, 2 runs (14 atoms, 24 k-points, spin-polarised): 78 s and 4.1 min (192-point k-mesh for the non-self-consistent bands) on 4 vCPUs (Intel Xeon).", "Together these used 25 vCPU-minutes."]}}